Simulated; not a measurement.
{"material": "amorphous Ge₂₇S₃₀Se₂₈Te₁₅", "family": "selector and phase-change alloys", "design": {"base": "Ge", "second": "Se", "second_percent": 28, "third": "Te", "third_percent": 15, "fourth": "S", "fourth_percent": 30}, "nominal_atomic_percent": {"Ge": 27.0, "S": 30.0, "Se": 28.0, "Te": 15.0}, "method": "One cell of this glass, which learned potentials quenched from the melt and DFT then relaxed. One cell's values scatter about the glass's. The melts were cooled under a load, which was chosen to bring six trial glasses near their measured densities. So fast a quench leaves more disorder than a real glass has, and the composition may really crystallise or unmix. VASP then calculated the cells in r²SCAN+rVV10 at one k-point, without spin. A cell counts as relaxed if no force is over 0.15 eV/Å. A learned potential proposes how the ions follow a strain or a field, and directions in which it slides are pinned. That can leave one cell's modulus a fifth too high. The moduli are Voigt's averages, an upper bound. Neighbours are counted within 0.4 Å of the sum of their covalent radii but not across four-membered rings, and their means are over the atoms. The mean bond length averages each kind of bond's median. The formation energy is from the elements' crystals and molecules, whose runs had their own cutoff and k-meshes, with no correction. The electrons' responses are plain r²SCAN's. The spectrum is of independent electrons on a finer mesh, with the empty bands raised by HSE06's shift. Tauc's line is fitted where α is 100,000 to 400,000 per cm. The index is at 1550 nm, from that spectrum alone. The index leaves out the defects' absorption, below the Tauc gap or under 0.25 eV in r²SCAN. A nearly gapless cell's index can be a fifth from the others'.", "check_against_measurements": {"summary": "Against measurements on chalcogenide films and glasses, this method's mean error, and its root-mean-square error in a change, were: density 3% low and 4% (32 cases, and 1 with no value); Young's modulus 14% low and 20% (32 cases); index 7% high and 11% (18 cases); dielectric constant κ 4% high and 24% (8 cases, and 2 with no value); Tauc gap 22% low and 29% (27 cases). Over amorphous materials of all sorts, they were 1% high and 2% for 50 bond lengths, and 1% high and 13% for 53 coordination numbers. Between like materials the Tauc gap did no better than predicting no change. There were too few cases to judge dielectric constant κ. No formation energy or thermal conductivity was compared.", "properties": {"density": {"bar": "met", "least_change_taken_as_resolved": "10%"}, "Young's modulus": {"bar": "missed, with an error in a change of 20%, against a bar of 13% and 44% for predicting no change", "least_change_taken_as_resolved": "22%"}, "refractive index": {"bar": "missed, with an error in a change of 11%, against a bar of 3.5% and 22% for predicting no change", "least_change_taken_as_resolved": "13%"}, "mean bond length": {"bar": "missed, with an error in a change of 2.7% among films, against a bar of 2% and 22% for predicting no change", "least_change_taken_as_resolved": "4%"}, "mean coordination number": {"bar": "missed, with an error in a change of 13% (15% among films), against a bar of 10% and 69% for predicting no change", "least_change_taken_as_resolved": "17%"}}, "failed": {"Tauc gap, between like materials": "an error in a change of 29%, against a bar of 9% and 24% for predicting no change"}}, "atoms_in_the_cell": {"Ge": 27, "S": 30, "Se": 28, "Te": 15}, "density_g_per_cm3": 3.812, "youngs_modulus_gpa": 14.808, "mean_coordination": 2.54, "mean_bond_length_angstrom": 2.355, "formation_energy_ev_per_atom": -0.194, "static_dielectric_constant": 7.389, "refractive_index": 2.385, "tauc_gap_ev": 1.763, "bulk_modulus_gpa": 10.715, "shear_modulus_gpa": 5.831, "electronic_dielectric_constant": 5.672, "hse06_gap_between_levels_at_gamma_ev": 1.499, "failures": [], "structure_from_the_learned_potential": {"cubic_cell_side_angstrom": 14.418, "positions_angstrom": {"Ge": [[7.634, 11.697, 8.084], [10.181, 7.429, 12.279], [8.17, 5.828, 0.141], [5.213, 10.025, 13.167], [10.81, 3.536, 0.872], [1.358, 6.727, 10.0], [3.303, 9.421, 1.661], [6.775, 3.936, 7.343], [9.381, 2.054, 9.184], [12.21, 4.916, 4.175], [2.101, 8.951, 7.358], [6.467, 13.475, 13.108], [13.691, 7.141, 12.658], [5.645, 1.688, 4.934], [11.313, 0.34, 2.134], [13.359, 12.995, 0.113], [11.611, 11.374, 2.622], [10.671, 13.14, 7.834], [0.859, 6.026, 5.644], [10.37, 4.218, 6.654], [6.685, 7.009, 11.667], [5.971, 13.109, 5.205], [9.073, 13.543, 10.845], [12.016, 10.085, 13.678], [14.16, 1.943, 0.904], [3.196, 7.942, 4.216], [5.803, 11.813, 1.682]], "S": [[2.976, 7.345, 8.638], [9.404, 7.658, 14.345], [6.154, 6.289, 13.707], [4.84, 8.111, 2.712], [0.682, 4.397, 7.164], [8.54, 12.651, 12.797], [13.306, 1.145, 2.807], [4.876, 3.223, 6.337], [7.315, 13.402, 9.509], [6.672, 10.161, 0.448], [10.315, 0.894, 7.501], [13.34, 11.648, 12.781], [6.304, 2.487, 2.979], [3.601, 11.636, 1.929], [2.988, 5.882, 4.998], [10.79, 12.452, 9.949], [8.073, 9.632, 8.948], [9.17, 12.085, 6.547], [11.41, 14.036, 0.052], [11.884, 6.01, 11.97], [8.713, 6.574, 10.86], [8.3, 4.058, 5.746], [7.357, 0.41, 5.549], [10.501, 10.737, 0.778], [6.387, 13.828, 0.9], [10.625, 13.179, 3.525], [14.277, 5.559, 3.69], [12.634, 3.012, 14.072], [9.794, 1.227, 11.189], [6.257, 9.178, 11.389]], "Se": [[13.291, 8.337, 0.226], [0.291, 8.579, 11.064], [10.425, 4.163, 9.017], [5.408, 5.521, 10.305], [10.796, 9.613, 11.709], [13.876, 1.26, 8.571], [0.681, 0.085, 14.114], [5.446, 11.964, 7.223], [11.478, 9.731, 4.314], [11.209, 5.543, 2.084], [11.345, 6.27, 5.957], [1.408, 8.794, 2.914], [4.049, 14.343, 4.548], [5.962, 1.084, 11.982], [4.661, 12.167, 12.327], [6.248, 6.111, 8.174], [6.929, 11.511, 3.727], [13.868, 11.806, 2.111], [0.094, 8.173, 6.336], [12.726, 12.589, 6.819], [2.568, 5.588, 11.708], [9.238, 3.987, 13.531], [9.428, 8.638, 7.524], [7.038, 2.309, 9.01], [0.674, 5.27, 13.11], [9.626, 1.939, 2.148], [7.88, 5.607, 2.488], [3.887, 9.422, 5.889]], "Te": [[1.467, 0.615, 7.021], [3.616, 1.331, 0.804], [13.41, 10.863, 8.652], [3.031, 8.776, 13.637], [13.811, 5.341, 8.959], [9.423, 8.471, 3.444], [1.867, 3.261, 1.675], [3.472, 0.878, 8.867], [5.48, 4.73, 2.653], [5.48, 2.796, 13.83], [11.873, 2.627, 5.298], [1.668, 11.173, 8.65], [7.719, 8.519, 5.612], [0.471, 2.406, 10.542], [2.063, 0.184, 11.103]]}}, "structure_relaxed_by_dft": {"cubic_cell_side_angstrom": 14.535, "positions_angstrom": {"Ge": [[7.765, 11.791, 8.129], [10.228, 7.511, 12.455], [8.237, 5.912, 0.225], [5.277, 10.065, 13.308], [10.911, 3.578, 0.909], [1.329, 6.8, 10.075], [3.335, 9.546, 1.717], [6.835, 3.97, 7.41], [9.404, 2.085, 9.265], [12.295, 4.992, 4.237], [2.02, 9.061, 7.461], [6.471, 13.581, 13.197], [13.753, 7.213, 12.732], [5.856, 1.708, 4.963], [11.419, 0.35, 2.14], [13.449, 13.17, 0.054], [11.733, 11.496, 2.582], [10.802, 13.291, 7.969], [0.883, 6.104, 5.688], [10.429, 4.295, 6.729], [6.744, 7.009, 11.814], [6.188, 13.226, 5.19], [9.094, 13.674, 10.93], [12.123, 10.204, 13.777], [14.231, 1.967, 0.886], [3.203, 8.059, 4.278], [5.867, 11.921, 1.67]], "S": [[2.953, 7.449, 8.717], [9.426, 7.778, 14.513], [6.209, 6.272, 13.856], [4.874, 8.277, 2.799], [0.768, 4.489, 7.24], [8.576, 12.796, 12.903], [13.399, 1.194, 2.815], [4.994, 3.268, 6.299], [7.354, 13.481, 9.562], [6.736, 10.232, 0.474], [10.523, 0.955, 7.674], [13.403, 11.799, 12.844], [6.559, 2.507, 3.005], [3.663, 11.767, 1.958], [3.012, 5.965, 4.987], [10.859, 12.585, 10.089], [8.137, 9.714, 9.009], [9.34, 12.217, 6.647], [11.471, 14.172, 0.045], [11.911, 6.069, 12.158], [8.785, 6.6, 11.028], [8.368, 4.145, 5.81], [7.575, 0.411, 5.581], [10.596, 10.863, 0.751], [6.39, 13.953, 0.88], [10.732, 13.285, 3.519], [14.355, 5.679, 3.749], [12.656, 2.974, 14.155], [9.71, 1.272, 11.307], [6.307, 9.184, 11.535]], "Se": [[13.408, 8.447, 0.193], [0.192, 8.644, 11.113], [10.435, 4.218, 9.092], [5.458, 5.538, 10.422], [10.855, 9.691, 11.837], [14.144, 1.023, 8.497], [0.665, 0.145, 14.202], [5.617, 12.026, 7.16], [11.685, 9.811, 4.235], [11.399, 5.585, 2.08], [11.411, 6.34, 6.028], [1.42, 8.927, 2.963], [4.259, 14.478, 4.579], [5.78, 1.004, 12.043], [4.688, 12.194, 12.468], [6.287, 6.128, 8.29], [7.09, 11.613, 3.671], [13.983, 11.973, 2.042], [0.067, 8.236, 6.365], [12.81, 12.65, 6.895], [2.519, 5.703, 11.823], [9.288, 4.056, 13.745], [9.534, 8.71, 7.642], [7.062, 2.267, 9.007], [0.545, 5.254, 13.049], [9.746, 1.969, 2.195], [7.907, 5.767, 2.576], [3.828, 9.533, 5.995]], "Te": [[1.591, 0.648, 6.968], [3.672, 1.48, 1.098], [13.323, 10.773, 8.574], [3.082, 8.829, 13.816], [13.95, 5.402, 8.984], [9.572, 8.556, 3.518], [1.759, 3.355, 1.638], [3.505, 14.517, 8.923], [5.61, 4.671, 2.626], [5.476, 2.683, 13.935], [11.959, 2.703, 5.387], [1.47, 11.23, 8.808], [7.879, 8.872, 5.633], [0.575, 2.332, 10.46], [1.918, 0.006, 11.125]]}}, "run_times": ["melt and quench on a learned NEP in LAMMPS, and an anneal on PET-MAD-S 1.6, 6 runs (100 atoms): 713 to 1,159 s each on 4 vCPUs (AMD EPYC, Intel Xeon).", "r²SCAN+rVV10 relaxation in VASP, 6 runs (100 atoms): 582 to 1,425 s each on 16 vCPUs (AMD EPYC, Intel Xeon).", "r²SCAN response to a field in VASP, 4 runs (100 atoms): 1,890 to 3,670 s each on 16 vCPUs (AMD EPYC, Intel Xeon).", "r²SCAN+rVV10 force constants in VASP, 4 runs (100 atoms): 702 to 791 s each on 16 vCPUs (AMD EPYC, Intel Xeon).", "r²SCAN+rVV10 elastic constants in VASP, 6 runs (100 atoms): 778 to 1,874 s each on 16 vCPUs (AMD EPYC, Intel Xeon).", "HSE06 levels in VASP, 4 runs (100 atoms): 182 to 239 s each on 16 vCPUs (AMD EPYC).", "r²SCAN optical spectrum in VASP, 4 runs (100 atoms): 475 to 1,326 s each on 16 vCPUs (AMD EPYC, Intel Xeon)."]}